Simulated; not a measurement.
{"material": "amorphous LaTaO₄ on Si", "family": "amorphous insulators on silicon, germanium and other cubic channels", "design": {"channel": "Si", "host": "La", "guest": "Ta", "share": 0.5, "nitrogen": 0}, "what": "one cell of amorphous LaTaO₄", "formula": "La16Ta16O64", "method": "Quenched from the melt with the learned potential PET-MAD, which also gave the vibrations, and relaxed with its cell in r²SCAN (our DFT code). The gap with vibrations is from one snapshot, so its difference from the gap at rest is noisy. A gap is at Γ. It passes over one filled level for every 20 anions, and up to as many empty ones that are spread over fewer than ten atoms. The optical permittivity is from r²SCAN in VASP.", "check_against_measurements": {"summary": "This method failed its check, against internal photoemission from one group on 12 channels and photoemission from seven groups on silicon. Between channels, a change in the insulator's conduction edge over the channel's valence edge was 0.68 eV off (root mean square), where 0.5 was allowed and predicting no change gives 0.70. A change of insulator was 0.69 eV off for electrons, against 0.64, and 0.87 for holes, against 0.92. Without silica, both were about twice as far off as predicting no change. Against internal photoemission, the conduction edges of insulators other than silica lay 0.5 eV too low on silicon, on average, and 0.5 eV too high on germanium. Barriers for holes were 0.7 eV too high on average, and Al₂O₃'s and HfO₂'s on silicon 0.9 to 2.3 eV too high. Nine of the alloy channels weren't compared, SiGe among them. The channel's gap, which the barrier for electrons subtracts, is unchecked, as are the density, the permittivity and the bonds.", "properties": {}}, "caveats": ["By our own rule, a cell is partly crystallised if its cations' strongest Bragg peak is over half a perfect crystal's. Glassy ones have 0.15 to 0.4 of it, and some lie between.", "The hybrid's gaps of these glasses can miss those of real films by about 2 eV either way. Silica's is 9.9 eV against a measured 8.9 (Afanas'ev and Stesmans, 2000)."], "quench_ps": 14.4, "partly_crystallised": false, "density_g_cm3": 6.875, "optical_permittivity_zz": 4.022, "gap_ev": {"r2scan": 4.165, "hse06": 5.245, "dielectric_dependent_pbe0": 6.0, "dielectric_dependent_pbe0_with_vibrations": 5.61}, "cations": {"La": {"anions_around": 7.25, "median_bond_angstrom": 2.517}, "Ta": {"anions_around": 5.75, "median_bond_angstrom": 1.965}}, "largest_force_left_ev_angstrom": 0.021, "structure_from_learned_potential": {"lattice_angstrom": [[11.402, 0.0, 0.0], [0.0, 11.402, 0.0], [0.0, 0.0, 11.402]], "sites_fractional": [["O", 0.2701, 0.2712, 0.1247], ["Ta", 0.1832, 0.9722, 0.6284], ["O", 0.1152, 0.5033, 0.0638], ["O", 0.8102, 0.3912, 0.1581], ["Ta", 0.8907, 0.802, 0.0998], ["Ta", 0.5674, 0.2465, 0.2793], ["O", 0.1219, 0.2477, 0.4313], ["O", 0.9675, 0.8801, 0.2427], ["O", 0.8755, 0.9459, 0.8067], ["O", 0.7567, 0.6909, 0.4233], ["La", 0.01, 0.5738, 0.8874], ["O", 0.8866, 0.6636, 0.2044], ["Ta", 0.2164, 0.2296, 0.2943], ["O", 0.7487, 0.8471, 0.2051], ["Ta", 0.6431, 0.4822, 0.7674], ["La", 0.3742, 0.9734, 0.1559], ["La", 0.8999, 0.6028, 0.5629], ["O", 0.2086, 0.0707, 0.2681], ["La", 0.0462, 0.012, 0.926], ["O", 0.6545, 0.1311, 0.6535], ["O", 0.2901, 0.007, 0.5078], ["La", 0.0799, 0.5575, 0.2585], ["O", 0.5477, 0.4123, 0.305], ["O", 0.0561, 0.1773, 0.0347], ["O", 0.297, 0.5568, 0.3272], ["O", 0.5869, 0.2754, 0.1019], ["O", 0.8389, 0.214, 0.5217], ["O", 0.026, 0.7594, 0.0069], ["O", 0.7706, 0.2333, 0.9307], ["O", 0.0873, 0.3339, 0.2252], ["La", 0.7001, 0.0333, 0.1135], ["O", 0.3808, 0.8224, 0.9212], ["O", 0.1978, 0.8049, 0.5693], ["O", 0.199, 0.6719, 0.889], ["O", 0.7343, 0.8404, 0.652], ["O", 0.9737, 0.1775, 0.771], ["O", 0.9801, 0.7564, 0.4377], ["O", 0.5694, 0.2309, 0.4598], ["Ta", 0.2122, 0.7545, 0.0401], ["Ta", 0.1221, 0.3282, 0.0435], ["La", 0.844, 0.0206, 0.6072], ["La", 0.4231, 0.1322, 0.5925], ["O", 0.4473, 0.944, 0.7134], ["O", 0.7434, 0.4159, 0.455], ["O", 0.549, 0.6787, 0.227], ["Ta", 0.8432, 0.816, 0.3519], ["O", 0.1018, 0.6046, 0.6826], ["Ta", 0.2125, 0.7172, 0.716], ["Ta", 0.4763, 0.9462, 0.8781], ["O", 0.1613, 0.8798, 0.7744], ["O", 0.5379, 0.5839, 0.8283], ["O", 0.6082, 0.8198, 0.8391], ["O", 0.2217, 0.1138, 0.7082], ["O", 0.5825, 0.3468, 0.8827], ["O", 0.3458, 0.8362, 0.3223], ["Ta", 0.6961, 0.2955, 0.5501], ["La", 0.5404, 0.7457, 0.6398], ["O", 0.3207, 0.3181, 0.596], ["O", 0.6327, 0.0529, 0.8969], ["O", 0.7496, 0.3147, 0.7216], ["La", 0.5487, 0.7031, 0.0142], ["O", 0.705, 0.589, 0.6614], ["O", 0.774, 0.4682, 0.8863], ["O", 0.4736, 0.1848, 0.7855], ["O", 0.0453, 0.0037, 0.5511], ["O", 0.3895, 0.0644, 0.9626], ["La", 0.4174, 0.4426, 0.4722], ["O", 0.4764, 0.6513, 0.4499], ["O", 0.8808, 0.9632, 0.0432], ["O", 0.9719, 0.3731, 0.9538], ["O", 0.5475, 0.9124, 0.0561], ["O", 0.2004, 0.9155, 0.0442], ["O", 0.8914, 0.6959, 0.7675], ["Ta", 0.7068, 0.381, 0.0328], ["O", 0.5108, 0.0972, 0.2334], ["La", 0.1368, 0.2886, 0.6415], ["O", 0.6293, 0.5155, 0.072], ["Ta", 0.7844, 0.8122, 0.8088], ["O", 0.8012, 0.9519, 0.4258], ["O", 0.3566, 0.7071, 0.1153], ["O", 0.2111, 0.3332, 0.9026], ["O", 0.7227, 0.2003, 0.2793], ["Ta", 0.4027, 0.6845, 0.3028], ["La", 0.1384, 0.8807, 0.3609], ["Ta", 0.6354, 0.1916, 0.8093], ["La", 0.3957, 0.2706, 0.9588], ["O", 0.7803, 0.7491, 0.9779], ["La", 0.9128, 0.2976, 0.3428], ["O", 0.1537, 0.735, 0.1971], ["O", 0.3666, 0.265, 0.3488], ["O", 0.965, 0.4798, 0.4077], ["O", 0.9634, 0.4174, 0.7192], ["La", 0.7042, 0.5542, 0.2785], ["O", 0.3584, 0.6605, 0.6811], ["Ta", 0.8955, 0.3089, 0.8232], ["O", 0.57, 0.3939, 0.6349]]}, "structure_after_r2scan": {"lattice_angstrom": [[11.511, 0.26, -0.105], [0.26, 11.414, -0.11], [-0.105, -0.11, 11.298]], "sites_fractional": [["O", 0.2714, 0.2697, 0.1283], ["Ta", 0.1906, 0.9743, 0.6338], ["O", 0.1188, 0.5092, 0.0722], ["O", 0.8015, 0.3901, 0.1652], ["Ta", 0.8876, 0.801, 0.1012], ["Ta", 0.5632, 0.2474, 0.2792], ["O", 0.1148, 0.2388, 0.4292], ["O", 0.968, 0.8766, 0.2475], ["O", 0.879, 0.9413, 0.807], ["O", 0.7588, 0.6915, 0.4229], ["La", 0.0276, 0.566, 0.8813], ["O", 0.8859, 0.6656, 0.2106], ["Ta", 0.2148, 0.2266, 0.2959], ["O", 0.7492, 0.8516, 0.2052], ["Ta", 0.642, 0.4825, 0.7663], ["La", 0.372, 0.9718, 0.1473], ["La", 0.8986, 0.6042, 0.568], ["O", 0.211, 0.0677, 0.2642], ["La", 0.0433, 0.0096, 0.9298], ["O", 0.6606, 0.1327, 0.6517], ["O", 0.2898, 0.0064, 0.5083], ["La", 0.0754, 0.5601, 0.2718], ["O", 0.5342, 0.4125, 0.3052], ["O", 0.0673, 0.1785, 0.0315], ["O", 0.2955, 0.5632, 0.331], ["O", 0.585, 0.2784, 0.099], ["O", 0.8403, 0.2105, 0.5201], ["O", 0.0234, 0.7477, 0.0114], ["O", 0.7719, 0.2348, 0.9311], ["O", 0.0859, 0.3367, 0.227], ["La", 0.6962, 0.0351, 0.1135], ["O", 0.399, 0.8246, 0.8972], ["O", 0.2057, 0.8054, 0.5686], ["O", 0.2072, 0.6696, 0.8882], ["O", 0.745, 0.8322, 0.6457], ["O", 0.9718, 0.1771, 0.7766], ["O", 0.9834, 0.7486, 0.4398], ["O", 0.571, 0.2267, 0.4572], ["Ta", 0.2016, 0.7412, 0.0498], ["Ta", 0.1235, 0.331, 0.0478], ["La", 0.8478, 0.0187, 0.6087], ["La", 0.4171, 0.1392, 0.5848], ["O", 0.4549, 0.949, 0.7004], ["O", 0.7396, 0.4098, 0.4494], ["O", 0.5458, 0.6871, 0.2246], ["Ta", 0.8463, 0.8105, 0.3533], ["O", 0.1085, 0.6063, 0.6771], ["Ta", 0.2197, 0.7132, 0.7135], ["Ta", 0.4813, 0.9536, 0.8686], ["O", 0.1679, 0.8798, 0.7755], ["O", 0.5378, 0.5923, 0.8234], ["O", 0.6173, 0.8251, 0.8312], ["O", 0.2246, 0.1177, 0.7115], ["O", 0.5797, 0.3505, 0.8797], ["O", 0.3461, 0.8393, 0.3194], ["Ta", 0.6956, 0.293, 0.5476], ["La", 0.5411, 0.7452, 0.6403], ["O", 0.3081, 0.3253, 0.5981], ["O", 0.6352, 0.0564, 0.8965], ["O", 0.7494, 0.316, 0.7205], ["La", 0.5516, 0.7097, 0.0083], ["O", 0.7055, 0.5849, 0.662], ["O", 0.7688, 0.4646, 0.8896], ["O", 0.4754, 0.1855, 0.782], ["O", 0.0498, 0.0064, 0.5587], ["O", 0.3852, 0.0671, 0.9566], ["La", 0.4054, 0.4528, 0.4806], ["O", 0.4815, 0.6505, 0.4454], ["O", 0.8833, 0.9624, 0.048], ["O", 0.9711, 0.3772, 0.9612], ["O", 0.5466, 0.9168, 0.0497], ["O", 0.2001, 0.9014, 0.0424], ["O", 0.8945, 0.6858, 0.7737], ["Ta", 0.7006, 0.3807, 0.035], ["O", 0.5014, 0.1061, 0.2228], ["La", 0.1273, 0.2874, 0.6378], ["O", 0.6218, 0.5184, 0.0732], ["Ta", 0.789, 0.8109, 0.8059], ["O", 0.8034, 0.949, 0.4281], ["O", 0.3551, 0.7039, 0.1094], ["O", 0.2093, 0.3448, 0.9068], ["O", 0.7181, 0.1954, 0.2759], ["Ta", 0.4005, 0.6857, 0.299], ["La", 0.1388, 0.8845, 0.3649], ["Ta", 0.6365, 0.1935, 0.8082], ["La", 0.3945, 0.2725, 0.9576], ["O", 0.7799, 0.7529, 0.978], ["La", 0.9097, 0.2975, 0.3439], ["O", 0.1554, 0.7321, 0.2108], ["O", 0.358, 0.2633, 0.3623], ["O", 0.9678, 0.4732, 0.4194], ["O", 0.9628, 0.4164, 0.7235], ["La", 0.6913, 0.5539, 0.2849], ["O", 0.3609, 0.6472, 0.6687], ["Ta", 0.8932, 0.3124, 0.8286], ["O", 0.5684, 0.3969, 0.6307]]}, "run_times": ["r²SCAN and HSE06 on the channel's crystal in our DFT code (8 atoms): 26 s on 16 vCPUs (Intel Xeon).", "melt, quench and vibrations of the glass with PET-MAD, 6 runs (96 atoms): 707 to 2,110 s each on 4 vCPUs (AMD EPYC, Intel Xeon).", "r²SCAN relaxation of the glass in our DFT code, 6 runs (96 atoms): 249 to 568 s each on 16 vCPUs (AMD EPYC).", "levels of the glass in our DFT code, once with HSE06 and twice with dielectric-dependent PBE0, 6 runs (96 atoms): 239 to 573 s each on 16 vCPUs (AMD EPYC, Intel Xeon).", "melt and quench of the insulator on the channel with PET-MAD, 10 runs (206 atoms): 487 to 2,419 s each on 16 vCPUs (AMD EPYC, Intel Xeon).", "r²SCAN relaxation of the stack in our DFT code, 10 runs (206 atoms): 146 to 783 s each on 16 vCPUs (AMD EPYC, Intel Xeon)."]}